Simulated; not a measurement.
{"property": "core-level binding energies and their shifts (XPS)", "surface": "bare CoSi₂(111), ending in a Si–Co–Si trilayer", "species": "C4F6 (hexafluorobutadiene), after a reaction on the surface. It is split into C4F5 (bonded to the surface's Co and Si) and F (bonded to the surface's Si). Within the adsorbate 1 C–F bond opened.", "structure_from": "r²SCAN+rVV10 in our DFT code relaxed it, after a search with a learned potential. That search was for the whole adsorbate and met this product on the way, so other products may lie lower, and the barrier to it wasn't calculated. In that functional it lies at -3.55 eV from the clean slab and the free adsorbate.", "series": ["Core levels of the products of the adsorption of the fluorocarbons on bare CoSi₂(111), ending in a Si–Co–Si trilayer, changing the carbon frame", "Core levels of the products of the adsorption of C4F6 on bare silicides and aluminides, changing the compound"], "slab": "The slab was cut from the bulk crystal, with 3 Si–Co–Si trilayers. The lowest is held at the bulk's places. Here its cell has 54 Si, 27 Co, 6 F and 4 C in all, on 1.10 nm², which makes 0.91 of the added species per nm².", "definition": "A binding energy is the energy that takes one electron out of that atom's core shell, with the other electrons relaxed and the nuclei held, as in the main line of an X-ray photoelectron spectrum (XPS). It counts from the Fermi level. For a shift from a gas, the clean face's work function is added. A shift is this line less the other, so that a positive one is a higher binding energy. Its initial-state part is the change in the depth of the shell's Kohn–Sham level without a hole, and its final-state part is the rest, which is negative where the hole is better screened. Satellites, multiplets and vibrations are left out.", "method": "Plane-wave PAW DFT in VASP 6.6.1, in r²SCAN, RPBE and PBEsol, all on that one structure, with a cutoff of 450 eV, real-space projectors, Gaussian smearing of 0.15 eV, a shifted 3×3 mesh, and the Coulomb kernel cut off across the vacuum. The PAW files are Si_GW, Co, F and C. Each energy is the difference of two self-consistent total energies, with and without the hole (ΔSCF). The hole is spherical and has no spin, and the rest of the core is frozen. The runs have no spin. The electron goes to the Fermi level. Our own classical correction, for a charge and its mirror image with the calculated dipole, takes out the repulsion of the hole's periodic images. Charges are Bader's, from critic2, and count the hole's own. They're only a rough guide to a shift, since a hole makes its atom's basin swell, and the border between two atoms of one element moves easily. So a species' gain of Bader electrons overstates what the hole draws from the slab, most of all where its atom is bonded to the surface. A bond here is a distance within about 0.4 Å of the sum of two covalent radii.", "scale": "The calculation gives only differences, so each functional is made to match one measured line of each element, which no shift depends on: F 1s at 694.31 eV in HF gas (as given by Beach, 1985); C 1s at 290.84 eV in CH4 gas (as given by Wang and Chong, 2025); Co 2p3/2 at 778.06 eV from the Fermi level in CoTe₂ (as given by Shelke et al., 2025); Si 2p3/2 at 107.1 eV in SiH4 gas (our estimate from the 107.3 eV that Ozaki et al., 2016 give for Si 2p, which we take for the doublet's centre).", "known_errors": "Our lab check was on faces of metals, clean and with atoms or small molecules. r²SCAN missed 19 measured shifts of the substrate's own top atoms by 0.07 eV on average, or 20% of their mean size (RPBE by 0.06 eV and PBEsol by 0.06 eV), and by 0.1 at most, and had the right sign in 15 of the 15 of 0.2 eV or more. It missed 34 binding energies by 0.20 eV on average, or 0.05% (RPBE by 0.26 eV and PBEsol by 0.27 eV), and by 0.7 at most. In a change of those from one species or surface to another it missed by 0.29 eV, or 23% of the changes' mean size. That met our own marks. It had no case like this one, with such a species on this sort of substrate, so these values' errors may be larger. The scale of Co is set in a metallic crystal, and carries over to other materials less well. On such scales r²SCAN's binding energies of gases were off from measurements by -0.1 to +0.1 eV for Sn, -1.2 to -0.3 eV for Ti, -1.1 to -0.3 eV for Cr, +0.3 to +0.4 eV for Fe and +0.2 to +0.9 eV for Co (at most 0.3%), and no other element was tested. A distance between such a line and another element's has that error too, and shifts between like compounds should be surer. On the molecules by which we chose the PAW files, r²SCAN's shifts differed on average from those of all-electron PySCF, whose whole core relaxes, by 0.03 eV for F (3%; 8 molecules; 0.01 eV in the final-state part alone), 0.05 eV for C (1%; 10 molecules; 0.03 eV in the final-state part alone), 0.04 eV for Co (5%; 2 molecules; 0.17 eV in the final-state part alone) and 0.18 eV for Si (7%; 6 molecules; 0.11 eV in the final-state part alone). In tests on Al, Cu or Ru, a line moved by 0.02 eV on average and 0.07 at most with the holes twice as far apart, at the same coverage (6 holes, in PBEsol); by 0.01 eV on average and 0.02 at most with a finer k-mesh (6 holes, in PBEsol); by 0.04 eV on average and 0.14 at most with a cutoff of 600 eV and exact projectors (6 holes, in r²SCAN). At the top of a tall species the holes' distance moved one by 0.11 eV. No thicker slab of a metal was tested. No shift of a surface species from a free molecule was checked against measurements, and such a one also has the error of the face's vacuum level. The lines are for this coverage, and include the field of the species in the other cells. In three PBEsol tests outside metals, a quarter of the coverage moved a line by 0.14 to 0.37 eV, or 14 to 27% of the species' change to the vacuum level. A line also depends on its structure: bonds 0.02 Å shorter moved one molecule's Hf 4f by 0.22 eV.", "substrate": {"about": "Its own lines are of a hole in a supercell of 81 atoms of the bulk crystal, at the slab's calculated lattice. The scales' crystals have lattices of their own, so even a pure metal's line can differ a little from the one that sets its scale.", "binding_energy_eV": {"Co 2p3/2": {"r²SCAN": 778.54, "RPBE": 778.61, "PBEsol": 778.59}, "Si 2p3/2": {"r²SCAN": 99.39, "RPBE": 99.5, "PBEsol": 99.58}}, "clean_face's_work_function_eV": {"r²SCAN": 5.29, "RPBE": 5.06, "PBEsol": 5.2}, "work_function_with_the_species_in_r²SCAN_eV": 6.12}, "lines": [{"line": "F 1s", "atom": "F1", "which_is": "F, bonded to Si of the surface", "atoms_like_it_with_itself": 1, "bond_lengths_ang": {"surface Si": [1.6]}, "height_over_the_clean_face's_outermost_heavy_atom_ang": 1.6, "binding_energy_eV": {"r²SCAN": 684.5, "RPBE": 684.5, "PBEsol": 684.57}, "shifts": [{"from": "free C4F6's F bonded to C (the mean of 4 such atoms, at 694.78 eV in r²SCAN)", "eV": {"r²SCAN": -4.98, "RPBE": -5.01, "PBEsol": -4.99}, "initial-state_part_in_r²SCAN_eV": -2.07, "final-state_part_in_r²SCAN_eV": -2.91}], "in_r²SCAN": {"bader_charge_without_and_with_the_hole_e": [-0.85, -0.07], "species'_gain_of_bader_electrons_with_the_hole": 0.34, "correction_for_the_hole's_images_already_included_eV": -0.02}}, {"line": "C 1s", "atom": "C2", "which_is": "C in C4F5, bonded to 2 C, and to Co of the surface", "atoms_like_it_with_itself": 1, "bond_lengths_ang": {"C": [1.34, 1.49], "surface Co": [2.0]}, "height_over_the_clean_face's_outermost_heavy_atom_ang": 1.5, "binding_energy_eV": {"r²SCAN": 283.08, "RPBE": 283.15, "PBEsol": 283.36}, "shifts": [{"from": "free C4F6's C bonded to 2 C and F", "eV": {"r²SCAN": -5.79, "RPBE": -5.64, "PBEsol": -5.54}, "initial-state_part_in_r²SCAN_eV": -2.34, "final-state_part_in_r²SCAN_eV": -3.45}], "in_r²SCAN": {"bader_charge_without_and_with_the_hole_e": [0.02, -1.16], "species'_gain_of_bader_electrons_with_the_hole": 0.8, "correction_for_the_hole's_images_already_included_eV": -0.02}}, {"line": "C 1s", "atom": "C3", "which_is": "C in C4F5, bonded to 2 F and C, and to Si of the surface", "atoms_like_it_with_itself": 2, "bond_lengths_ang": {"F": [1.36, 1.38], "C": [1.48], "surface Si": [1.95]}, "height_over_the_clean_face's_outermost_heavy_atom_ang": 1.9, "binding_energy_eV": {"r²SCAN": 287.32, "RPBE": 287.24, "PBEsol": 287.38}, "shifts": [{"from": "free C4F6's C bonded to 2 F and C", "eV": {"r²SCAN": -3.48, "RPBE": -3.41, "PBEsol": -3.39}, "initial-state_part_in_r²SCAN_eV": -0.91, "final-state_part_in_r²SCAN_eV": -2.57}], "in_r²SCAN": {"bader_charge_without_and_with_the_hole_e": [0.63, -0.04], "species'_gain_of_bader_electrons_with_the_hole": 0.64, "range_of_the_like_atoms'_initial-state_shifts_from_this_one_eV": [0.0, 0.09], "correction_for_the_hole's_images_already_included_eV": -0.02}}, {"line": "F 1s", "atom": "F4", "which_is": "F in C4F5, bonded to C", "atoms_like_it_with_itself": 5, "bond_lengths_ang": {"C": [1.37]}, "height_over_the_clean_face's_outermost_heavy_atom_ang": 2.1, "binding_energy_eV": {"r²SCAN": 685.28, "RPBE": 685.3, "PBEsol": 685.4}, "shifts": [{"from": "free C4F6's F bonded to C (the weighted mean of 6 such atoms, at 694.56 eV in r²SCAN, which lie from 693.71 to 694.79)", "eV": {"r²SCAN": -3.99, "RPBE": -4.0, "PBEsol": -3.94}, "initial-state_part_in_r²SCAN_eV": -1.35, "final-state_part_in_r²SCAN_eV": -2.64}], "in_r²SCAN": {"bader_charge_without_and_with_the_hole_e": [-0.66, 0.03], "species'_gain_of_bader_electrons_with_the_hole": 0.55, "range_of_the_like_atoms'_initial-state_shifts_from_this_one_eV": [-0.06, 0.18], "correction_for_the_hole's_images_already_included_eV": -0.04}}, {"line": "C 1s", "atom": "C5", "which_is": "C in C4F5, bonded to F and 2 C", "atoms_like_it_with_itself": 1, "bond_lengths_ang": {"F": [1.33], "C": [1.34, 1.48]}, "height_over_the_clean_face's_outermost_heavy_atom_ang": 2.3, "binding_energy_eV": {"r²SCAN": 285.11, "RPBE": 285.09, "PBEsol": 285.26}, "shifts": [{"from": "free C4F6's C bonded to 2 C and F", "eV": {"r²SCAN": -3.77, "RPBE": -3.71, "PBEsol": -3.63}, "initial-state_part_in_r²SCAN_eV": -0.51, "final-state_part_in_r²SCAN_eV": -3.26}], "in_r²SCAN": {"bader_charge_without_and_with_the_hole_e": [0.37, -0.52], "species'_gain_of_bader_electrons_with_the_hole": 0.77, "correction_for_the_hole's_images_already_included_eV": -0.02}}, {"line": "Co 2p3/2", "atom": "Co6", "which_is": "surface Co bonded to 7 Si, and to C of the species", "atoms_like_it_with_itself": 1, "bond_lengths_ang": {"Si": "2.28 to 2.40", "species C": [2.0]}, "height_over_the_clean_face's_outermost_heavy_atom_ang": -0.5, "binding_energy_eV": {"r²SCAN": 778.65, "RPBE": 778.69, "PBEsol": 778.68}, "shifts": [{"from": "the substrate's own line", "eV": {"r²SCAN": 0.11, "RPBE": 0.09, "PBEsol": 0.09}, "initial-state_part_in_r²SCAN_eV": 0.12, "final-state_part_in_r²SCAN_eV": -0.01}], "in_r²SCAN": {"bader_charge_without_and_with_the_hole_e": [-0.84, -0.63], "correction_for_the_hole's_images_already_included_eV": 0.0}}, {"line": "Si 2p3/2", "atom": "Si7", "which_is": "surface Si bonded to 3 Co and 2 Si, and to C of the species", "atoms_like_it_with_itself": 2, "bond_lengths_ang": {"Co": [2.24, 2.27, 2.33], "Si": [2.52, 2.56], "species C": [1.95]}, "height_over_the_clean_face's_outermost_heavy_atom_ang": 0.0, "binding_energy_eV": {"r²SCAN": 98.99, "RPBE": 99.1, "PBEsol": 99.19}, "shifts": [{"from": "the substrate's own line", "eV": {"r²SCAN": -0.4, "RPBE": -0.4, "PBEsol": -0.39}, "initial-state_part_in_r²SCAN_eV": -0.41, "final-state_part_in_r²SCAN_eV": 0.01}], "in_r²SCAN": {"bader_charge_without_and_with_the_hole_e": [1.05, -0.02], "correction_for_the_hole's_images_already_included_eV": 0.0}}, {"line": "Si 2p3/2", "atom": "Si8", "which_is": "surface Si bonded to 3 Co and 3 Si, and to F of the species", "atoms_like_it_with_itself": 1, "bond_lengths_ang": {"Co": [2.3, 2.3, 2.32], "Si": [2.57, 2.59, 2.59], "species F": [1.6]}, "height_over_the_clean_face's_outermost_heavy_atom_ang": 0.1, "binding_energy_eV": {"r²SCAN": 99.83, "RPBE": 99.89, "PBEsol": 99.96}, "shifts": [{"from": "the substrate's own line", "eV": {"r²SCAN": 0.44, "RPBE": 0.4, "PBEsol": 0.38}, "initial-state_part_in_r²SCAN_eV": 0.3, "final-state_part_in_r²SCAN_eV": 0.14}], "in_r²SCAN": {"bader_charge_without_and_with_the_hole_e": [1.24, 0.47], "correction_for_the_hole's_images_already_included_eV": 0.0}}], "agreement_of_the_functionals": {"shifts_whose_sign_they_agree_on": 7, "shifts_whose_sign_they_disagree_on": 0, "other_shifts_within_0.1_eV_of_zero_in_one_or_more": 1, "their_mean_span": "0.08 eV, or 3% of the shifts' mean size"}, "clean_face's_top_atoms'_binding_energies_in_r²SCAN_eV": ["Si bonded to 3 Co and 3 Si, 0.0 Å deep: 98.54", "Co bonded to 7 Si, 0.7 Å deep: 778.24", "Si bonded to 4 Co and 3 Si, 1.4 Å deep: 99.23", "Si bonded to 4 Co, 2.9 Å deep: 99.33"], "structure": {"about": "In Å, with z along the outward normal. The atoms with lines are numbered, and the rest of the species and the slab's nearest atoms follow.", "cell_ang": [[11.259, 0.0, 0.0], [-5.629, 9.75, 0.0], [0.0, 0.0, 22.0]], "atoms": ["F1 0.00 0.00 0.00", "C2 -2.44 1.68 -0.15", "C3 -4.06 -0.12 0.28", "F4 -0.50 2.89 0.51", "C5 -3.24 1.04 0.72", "Co6 -2.19 1.29 -2.10", "Si7 -2.14 3.58 -1.64", "Si8 -0.24 0.19 -1.57", "C -1.83 2.99 0.19", "F -2.41 3.69 1.20", "F -3.37 1.38 2.00", "F -3.49 -1.31 0.68", "F -5.30 -0.10 0.87", "Si -4.11 0.13 -1.65", "Co -4.04 4.54 -2.33", "Co -0.25 4.56 -2.42", "Si -2.16 -0.81 -2.97", "Si -0.35 2.35 -2.99", "Co 1.59 1.31 -2.42", "Si -4.01 2.37 -3.03", "Co -0.30 -1.97 -2.41", "Si -2.16 1.28 -4.50", "Si -2.16 5.65 -3.08", "Si 1.59 -0.88 -3.06", "Si 1.61 3.46 -1.74", "Co -4.03 -2.00 -2.47", "Si -2.15 -3.07 -1.75", "Co -5.91 1.30 -2.36"]}, "run_times": ["the ground state of a slab in VASP, in PBEsol and then RPBE and then r²SCAN (91 atoms): 1,926 s on 16 vCPUs (AMD EPYC).", "a core hole of a slab in VASP, in PBEsol and then RPBE and then r²SCAN, 8 runs (91 atoms): 803 to 1,796 s each on 16 vCPUs (AMD EPYC, Intel Xeon)."]}